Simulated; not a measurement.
{"formula": "As2O3", "space_group": "P2_1/c", "property": "infrared spectrum", "method": {"name": "r²SCAN+rVV10, from the harmonic vibrations at Γ and the Born charges, with the response to a field in r²SCAN", "program": "dft", "known_error": "In our tests of r²SCAN on 200 measured infrared and Raman lines of 41 crystals, half of the frequencies were within 1.6% and nine in ten within 7%, soft ones worst, but no intensity was compared with a measurement."}, "notes": ["By symmetry, the optical modes are 15Ag + 15Bg, seen in Raman spectra alone; and 14Au + 13Bu, seen in infrared spectra alone.", "Only a few kinds of bond are examined in naming a mode's motion, so it may also stretch others.", "The lines are at their harmonic, transverse frequencies. Stability away from Γ wasn't calculated. Intensities are areas, averaged over directions and for a mole of the formula as it's written. A relative one has the largest as 100, and is null where symmetry forbids the line. Brackets give the direction of the field that is absorbed. Only the main shares of the kinetic energy are given.", "The remaining notes are on the crystal's structure and ground state.", "The gap in r²SCAN+rVV10 is typically 20 to 30% too narrow, by our tests."], "structure": {"cell": {"a": 4.525, "b": 12.844, "c": 6.68, "beta": 127.92}, "sites": [["As", "4e", 0.1551, 0.1481, 0.1493], ["As", "4e", 0.2852, 0.099, 0.7413], ["O", "4e", -0.0006, 0.5997, 0.6564], ["O", "4e", 0.1408, 0.2176, 0.5678], ["O", "4e", 0.3129, 0.6399, 0.4491]], "relaxed_in": "r²SCAN+rVV10", "starting_structure": "a measured one from the Crystallography Open Database"}, "values": {"infrared_active_lines": 27, "strongest_line_cm-1": 616, "its_intensity_km_per_mol": 1077, "total_intensity_km_per_mol": 3810, "highest_polar_longitudinal_frequency_cm-1": 857, "lines": [{"frequency_cm-1": 33, "symmetry": "Ag", "relative_intensity": null, "raman_active": true, "kinetic_energy": "As 75%, O 25%"}, {"frequency_cm-1": 39, "symmetry": "Ag", "relative_intensity": null, "raman_active": true, "kinetic_energy": "As 75%, O 25%"}, {"frequency_cm-1": 54, "symmetry": "Bg", "relative_intensity": null, "raman_active": true, "kinetic_energy": "As 79%, O 21%"}, {"frequency_cm-1": 58, "symmetry": "Au (∥ b)", "relative_intensity": 0, "raman_active": false, "kinetic_energy": "As 67%, O 33%"}, {"frequency_cm-1": 73, "symmetry": "Bg", "relative_intensity": null, "raman_active": true, "kinetic_energy": "As 61%, O 39%"}, {"frequency_cm-1": 80, "symmetry": "Au (∥ b)", "relative_intensity": 0, "raman_active": false, "kinetic_energy": "As 81%, O 19%"}, {"frequency_cm-1": 87, "symmetry": "Bg", "relative_intensity": null, "raman_active": true, "kinetic_energy": "As 81%, O 19%"}, {"frequency_cm-1": 90, "symmetry": "Ag", "relative_intensity": null, "raman_active": true, "kinetic_energy": "As 75%, O 25%"}, {"frequency_cm-1": 93, "symmetry": "Bu (⊥ b)", "relative_intensity": 0, "raman_active": false, "kinetic_energy": "As 75%, O 25%"}, {"frequency_cm-1": 118, "symmetry": "Bg", "relative_intensity": null, "raman_active": true, "kinetic_energy": "O 86%"}, {"frequency_cm-1": 128, "symmetry": "Au (∥ b)", "relative_intensity": 0, "raman_active": false, "kinetic_energy": "O 92%"}, {"frequency_cm-1": 161, "symmetry": "Bu (⊥ b)", "relative_intensity": 0, "raman_active": false, "kinetic_energy": "O 55%, As 45%"}, {"frequency_cm-1": 172, "symmetry": "Ag", "relative_intensity": null, "raman_active": true, "kinetic_energy": "O 50%, As 50%"}, {"frequency_cm-1": 177, "symmetry": "Au (∥ b)", "relative_intensity": 2, "raman_active": false, "kinetic_energy": "O 55%, As 45%"}, {"frequency_cm-1": 184, "symmetry": "Bg", "relative_intensity": null, "raman_active": true, "kinetic_energy": "O 52%, As 48%"}, {"frequency_cm-1": 192, "symmetry": "Ag", "relative_intensity": null, "raman_active": true, "kinetic_energy": "O 76%, As 24%"}, {"frequency_cm-1": 198, "symmetry": "Au (∥ b)", "relative_intensity": 1, "raman_active": false, "kinetic_energy": "As 68%, O 32%"}, {"frequency_cm-1": 209, "symmetry": "Bu (⊥ b)", "relative_intensity": 0, "raman_active": false, "kinetic_energy": "O 59%, As 41%"}, {"frequency_cm-1": 216, "symmetry": "Bg", "relative_intensity": null, "raman_active": true, "kinetic_energy": "As 66%, O 34%"}, {"frequency_cm-1": 233, "symmetry": "Bg", "relative_intensity": null, "raman_active": true, "kinetic_energy": "As 69%, O 31%"}, {"frequency_cm-1": 242, "symmetry": "Bu (⊥ b)", "relative_intensity": 10, "raman_active": false, "kinetic_energy": "O 51%, As 49%"}, {"frequency_cm-1": 244, "symmetry": "Au (∥ b)", "relative_intensity": 0, "raman_active": false, "kinetic_energy": "As 71%, O 29%"}, {"frequency_cm-1": 246, "symmetry": "Ag", "relative_intensity": null, "raman_active": true, "kinetic_energy": "O 52%, As 48%"}, {"frequency_cm-1": 256, "symmetry": "Bu (⊥ b)", "relative_intensity": 2, "raman_active": false, "kinetic_energy": "As 55%, O 45%"}, {"frequency_cm-1": 257, "symmetry": "Ag", "relative_intensity": null, "raman_active": true, "kinetic_energy": "As 65%, O 35%"}, {"frequency_cm-1": 280, "symmetry": "Ag", "relative_intensity": null, "raman_active": true, "kinetic_energy": "As 61%, O 39%"}, {"frequency_cm-1": 284, "symmetry": "Bu (⊥ b)", "relative_intensity": 0, "raman_active": false, "kinetic_energy": "As 56%, O 44%"}, {"frequency_cm-1": 314, "symmetry": "Au (∥ b)", "relative_intensity": 6, "raman_active": false, "kinetic_energy": "As 61%, O 39%"}, {"frequency_cm-1": 324, "symmetry": "Bg", "relative_intensity": null, "raman_active": true, "kinetic_energy": "As 55%, O 45%"}, {"frequency_cm-1": 344, "symmetry": "Bg", "relative_intensity": null, "raman_active": true, "kinetic_energy": "O 68%, As 32%"}, {"frequency_cm-1": 347, "symmetry": "Au (∥ b)", "relative_intensity": 0, "raman_active": false, "kinetic_energy": "O 74%, As 26%"}, {"frequency_cm-1": 353, "symmetry": "Bu (⊥ b)", "relative_intensity": 0, "raman_active": false, "kinetic_energy": "O 77%, As 23%"}, {"frequency_cm-1": 353, "symmetry": "Ag", "relative_intensity": null, "raman_active": true, "kinetic_energy": "O 78%, As 22%"}, {"frequency_cm-1": 450, "symmetry": "Au (∥ b)", "relative_intensity": 10, "raman_active": false, "kinetic_energy": "O 75%, As 25%", "motion": "stretches As–O"}, {"frequency_cm-1": 462, "symmetry": "Ag", "relative_intensity": null, "raman_active": true, "kinetic_energy": "O 70%, As 30%"}, {"frequency_cm-1": 464, "symmetry": "Bg", "relative_intensity": null, "raman_active": true, "kinetic_energy": "O 71%, As 29%", "motion": "stretches As–O"}, {"frequency_cm-1": 465, "symmetry": "Bu (⊥ b)", "relative_intensity": 21, "raman_active": false, "kinetic_energy": "O 69%, As 31%", "motion": "stretches As–O"}, {"frequency_cm-1": 467, "symmetry": "Bu (⊥ b)", "relative_intensity": 9, "raman_active": false, "kinetic_energy": "O 67%, As 33%"}, {"frequency_cm-1": 469, "symmetry": "Ag", "relative_intensity": null, "raman_active": true, "kinetic_energy": "O 66%, As 34%", "motion": "stretches As–O"}, {"frequency_cm-1": 491, "symmetry": "Au (∥ b)", "relative_intensity": 4, "raman_active": false, "kinetic_energy": "O 67%, As 33%"}, {"frequency_cm-1": 498, "symmetry": "Bg", "relative_intensity": null, "raman_active": true, "kinetic_energy": "O 74%, As 26%"}, {"frequency_cm-1": 537, "symmetry": "Bu (⊥ b)", "relative_intensity": 58, "raman_active": false, "kinetic_energy": "O 83%, As 17%", "motion": "stretches As–O"}, {"frequency_cm-1": 539, "symmetry": "Ag", "relative_intensity": null, "raman_active": true, "kinetic_energy": "O 83%, As 17%", "motion": "stretches As–O"}, {"frequency_cm-1": 562, "symmetry": "Bg", "relative_intensity": null, "raman_active": true, "kinetic_energy": "O 86%", "motion": "stretches As–O"}, {"frequency_cm-1": 566, "symmetry": "Au (∥ b)", "relative_intensity": 2, "raman_active": false, "kinetic_energy": "O 86%", "motion": "stretches As–O"}, {"frequency_cm-1": 616, "symmetry": "Bu (⊥ b)", "relative_intensity": 100, "raman_active": false, "kinetic_energy": "O 92%", "motion": "stretches As–O"}, {"frequency_cm-1": 616, "symmetry": "Au (∥ b)", "relative_intensity": 0, "raman_active": false, "kinetic_energy": "O 93%", "motion": "stretches As–O"}, {"frequency_cm-1": 619, "symmetry": "Ag", "relative_intensity": null, "raman_active": true, "kinetic_energy": "O 93%", "motion": "stretches As–O"}, {"frequency_cm-1": 620, "symmetry": "Bg", "relative_intensity": null, "raman_active": true, "kinetic_energy": "O 93%", "motion": "stretches As–O"}, {"frequency_cm-1": 626, "symmetry": "Ag", "relative_intensity": null, "raman_active": true, "kinetic_energy": "O 93%", "motion": "stretches As–O"}, {"frequency_cm-1": 631, "symmetry": "Bu (⊥ b)", "relative_intensity": 39, "raman_active": false, "kinetic_energy": "O 93%", "motion": "stretches As–O"}, {"frequency_cm-1": 755, "symmetry": "Au (∥ b)", "relative_intensity": 62, "raman_active": false, "kinetic_energy": "O 92%", "motion": "stretches As–O"}, {"frequency_cm-1": 762, "symmetry": "Bg", "relative_intensity": null, "raman_active": true, "kinetic_energy": "O 92%", "motion": "stretches As–O"}, {"frequency_cm-1": 765, "symmetry": "Au (∥ b)", "relative_intensity": 15, "raman_active": false, "kinetic_energy": "O 91%", "motion": "stretches As–O"}, {"frequency_cm-1": 810, "symmetry": "Ag", "relative_intensity": null, "raman_active": true, "kinetic_energy": "O 92%", "motion": "stretches As–O"}, {"frequency_cm-1": 816, "symmetry": "Bu (⊥ b)", "relative_intensity": 9, "raman_active": false, "kinetic_energy": "O 91%", "motion": "stretches As–O"}, {"frequency_cm-1": 854, "symmetry": "Bg", "relative_intensity": null, "raman_active": true, "kinetic_energy": "O 88%", "motion": "stretches As–O"}]}, "measured": ["The measured highest Raman-active phonon that isn't an LO mode is 814 cm⁻¹, by Raman scattering, on a natural crystal (Origlieri et al., The Mineralogical Record, 2009).", "A measured frequency includes anharmonicity, which a harmonic one leaves out, and a mode that the measurement doesn't see can lie higher."], "ground_state": {"method": "r²SCAN+rVV10", "program": "dft", "energy_above_hull_meV_per_atom": 0, "magnetic_order": "none"}, "notes_on_the_results": {"notes": ["The Born charges, as means over directions and each element's atoms, are 2.95 for As and −1.97 for O. A line's dipole needn't follow from the mean Born charges, since their principal values run from 2.14 to 3.58 for As and from −3.81 to −0.81 for O."]}, "run_times": {"this_property": ["r²SCAN+rVV10 finite-difference Γ-point phonons with their ground state (20 atoms, 30 k-points): 2.5 min on 4 vCPUs (AMD EPYC 9R45).", "r²SCAN DFPT permittivity and Born charges with their ground state (20 atoms, 30 k-points, further k-points of its own for the field's response): 22 s on 16 vCPUs (AMD EPYC).", "Together these used 16 vCPU-minutes."]}}